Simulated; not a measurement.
{"formula": "Ni3B", "space_group": "Cmcm", "property": "Bader charges", "method": {"name": "r²SCAN, with Bader's analysis of the density", "program": "our DFT code", "known_error": "In our tests on over 100 crystals, our DFT code's and VASP's mean charges of an element differed by 0.01 e in the median, and by about 0.3 e at most, in perchlorates, where our DFT code's match a calculation with all the electrons."}, "notes": ["A Bader charge is not an oxidation state: in a salt it's usually smaller, and in an alloy it also counts how the atoms share the space.", "Our own script averages the atoms' charges, and gives any maximum of the density on a bond between two like atoms of a non-metal or metalloid to those atoms.", "Electrons between the atoms, as in an electride, count as an atom's unless the density has a maximum there."], "values": {"mean_charges_e": {"Ni": 0.06, "B": -0.17}, "mean_basin_volumes_Å3": {"Ni": 9.9, "B": 6.8}}, "structure": {"cell": {"a": 2.733, "b": 8.073, "c": 6.629}, "sites": [["Ni", "4c", 0, 0.0755, 0.25], ["Ni", "8f", 0, 0.3613, 0.0644], ["B", "4c", 0, 0.7612, 0.25]], "relaxed_in": "r²SCAN", "starting_structure": "a calculated one from the Alexandria database"}, "ground_state": {"method": "r²SCAN", "program": "our DFT code", "energy_above_hull_meV_per_atom": 32, "magnetic_order": "none"}, "notes_on_the_results": {"notes": ["The remaining notes are on the crystal's structure and ground state.", "The crystal lies 32 meV per atom above another structure of this formula, a measured one (COD 8102955) in space group Pnma."]}, "run_times": {"this_property": ["Our DFT code, r²SCAN single point with Bader charges (8 atoms, 1,176 k-points): 41 s on 4 vCPUs (AMD EPYC)."]}}